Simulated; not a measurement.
{"formula": "W3Se4S2", "space_group": "P-6m2", "property": "piezoelectric response", "method": {"name": "r²SCAN+rVV10, from the Berry phases and stresses of strained cells, the Born charges and the vibrations at Γ, at 0 K, with the response to a field in r²SCAN", "program": "dft", "known_error": "In our tests of r²SCAN on three crystals like wurtzite, d₃₃ was 2 to 20% from the measured one, and a soft crystal's coefficients, or those whose electrons' and atoms' parts largely cancel, can be much further off."}, "notes": ["The coefficients are the independent ones of one domain, in Voigt's notation, with x along a and y in the plane of a and b. e is for a held strain, and d for a free crystal. Both change sign in the inverted crystal.", "The values leave out spin–orbit coupling.", "The remaining notes are on the crystal's structure and ground state.", "With spin–orbit coupling a gap in r²SCAN+rVV10 is usually too narrow, so it needn't be nearer the real one than the gap without."], "caution": "Some of these results are doubtful; see the notes after them.", "values": {"largest_longitudinal_e_C_per_m2": null, "largest_longitudinal_d_pC_per_N": null, "largest_shear_d_pC_per_N": null, "size_of_hydrostatic_d_pC_per_N": null, "largest_longitudinal_g_mV_m_per_N": null, "largest_thickness_coupling_k2_percent": null, "largest_shear_thickness_coupling_k2_percent": null, "largest_clamped_film_e31f_C_per_m2": null, "largest_harvesting_figure_GPa": null, "e_C_per_m2": null, "d_pC_per_N": null}, "structure": {"cell": {"a": 3.253, "c": 20.001}, "sites": [["W", "1a", 0, 0, 0], ["W", "2h", "1/3", "2/3", 0.3197], ["Se", "2g", 0, 0, 0.2356], ["Se", "2g", 0, 0, 0.4038], ["S", "2h", "1/3", "2/3", 0.0768]], "relaxed_in": "r²SCAN+rVV10", "starting_structure": "a calculated one from the Alexandria database"}, "ground_state": {"method": "r²SCAN+rVV10", "program": "dft", "energy_above_hull_meV_per_atom": 21, "magnetic_order": "none"}, "notes_on_the_results": {"notes": ["No reliable coefficients were found. With the atoms free, the lowest eigenvalue of the elastic constants, which counts a shear's constant twice, is −299.8 GPa, and still −13.1 GPa with the vibrations and strains stiffened by their likely error, so in this method the structure is mechanically unstable. The lowest eigenvalue belongs to the strain ε₄, with x along a and y in the plane of a and b. What the strained cells gave in r²SCAN+rVV10 follows. Those numbers are for a cell that is held in this shape, and don't count as results. Elastic constants, with the atoms free and no field: C₁₁ = 214, C₁₂ = 45.0, C₁₃ = 8.2, C₃₃ = 43.4 and C₄₄ = −150 GPa. Piezoelectric stress coefficient, with x along a and y in the plane of a and b: e₂₂ = 0.11 C/m².", "The lowest vibration at Γ, at 4 cm⁻¹, is too near zero to tell whether the crystal would distort.", "The remaining notes are on the crystal's structure and ground state.", "At its size, the gap in r²SCAN+rVV10 is typically 20 to 40% too narrow, by our tests, and can be under half the real one."]}, "run_times": {"this_property": ["r²SCAN+rVV10 finite-difference Γ-point phonons with their ground state (9 atoms, 200 k-points): 58 s on 16 vCPUs (AMD EPYC).", "r²SCAN DFPT permittivity and Born charges with their ground state (9 atoms, 200 k-points, further k-points of its own for the field's response): 26 s on 16 vCPUs (AMD EPYC).", "r²SCAN+rVV10 single point with Berry-phase polarisation, 3 runs (9 atoms, 588 k-points): 26 to 39 s each on 4 vCPUs (AMD EPYC), summing to 94 s.", "r²SCAN+rVV10 single point with Berry-phase polarisation, 2 runs (9 atoms, 588 k-points): 30 to 32 s each on 16 vCPUs (AMD EPYC).", "Together these used 45 vCPU-minutes."]}}